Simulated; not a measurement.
{"formula": "AgInCr4Te8", "space_group": "F-43m", "property": "relaxed structure and formation energy", "method": {"name": "r²SCAN+rVV10", "program": "dft"}, "notes": ["A learned potential took the relaxation's first steps, and DFT finished it. No distortion of lower symmetry was looked for, except any that an order of spins or orbitals brings, so the crystal may be unstable against one.", "The values with spin–orbit coupling rest on a further run, with no atom moved and the spins started along c. All the others leave it out.", "The hull is built from a list of measured and predicted phases of these elements, in the same method. Most of those were relaxed by a learned potential and then loosely by DFT, which in a few left the potential's cell as it was.", "In our tests the cohesive energies of 22 transition metals missed by 0.4 eV per atom on average, and a compound carries its elements' errors in proportion.", "A label such as Te1 counts that element's sites, in the structure's order.", "Our list of phases has no other structure of this formula, so none was compared.", "r²SCAN+rVV10 can give a metal moments that are too large, or that the real one lacks, and can choose the wrong order."], "caution": "Some of these results are doubtful; see the notes after them.", "structure": {"cell": {"a": 11.57}, "sites": [["Ag", "4a", 0, 0, 0], ["In", "4c", 0.25, 0.25, 0.25], ["Cr", "16e", 0.6288, 0.6288, 0.6288], ["Te", "16e", 0.389, 0.389, 0.389], ["Te", "16e", 0.8628, 0.8628, 0.8628]], "relaxed_in": "r²SCAN+rVV10", "before_relaxation": {"source": "a calculated one, made by putting other elements into a structure from the Materials Project or the Crystallography Open Database and relaxing it with the learned potential PET-OMat", "space_group": "F-43m", "cell": {"a": 11.651}, "sites": [["Ag", "4a", 0, 0, 0], ["In", "4c", 0.25, 0.25, 0.25], ["Cr", "16e", 0.6283, 0.6283, 0.6283], ["Te", "16e", 0.3909, 0.3909, 0.3909], ["Te", "16e", 0.8618, 0.8618, 0.8618]]}}, "values": {"formation_energy_eV_per_atom": -0.424, "energy_above_hull_meV_per_atom": 0, "cohesive_energy_eV_per_atom": 3.34, "band_gap_eV": 0.0, "states_at_fermi_level_per_eV_per_atom": 0.03, "unenhanced_sommerfeld_coefficient_mJ_per_K2_per_mol_of_atoms": 0.08, "density_g_per_cm3": 6.23, "volume_Å3_per_atom": 27.65, "magnetic_order": "ferromagnetic", "kind_of_order_is_decided_in_this_method": true, "net_moment_μB_per_formula_unit": 11.99, "formation_energy_with_spin_orbit_eV_per_atom": -0.418, "band_gap_with_spin_orbit_eV": 0.0, "states_at_fermi_level_with_spin_orbit_per_eV_per_atom": 0.04, "dimensions_of_bonding": 3, "is_polar": false, "nearest_neighbours_Å": {"Cr–Te": 2.71, "Ag–Te": 2.75, "In–Te": 2.79}, "neighbours": {"Ag": "4 Te at 2.75 Å [AgTe₄ tetrahedron]", "In": "4 Te at 2.79 Å [InTe₄ tetrahedron]", "Cr": "6 Te (3 at 2.71 and 3 at 2.79 Å) [CrTe₆ octahedron, angles 81 to 96°]", "Te1": "1 In at 2.79 Å and 3 Cr at 2.79 Å", "Te2": "3 Cr at 2.71 Å and 1 Ag at 2.75 Å"}, "shortest_distances_of_other_pairs_Å": {"Cr–Cr": 3.97}, "lowest_mixture_of_other_formulas": [{"formula": "Cr2Te3", "space_group": "P-31c", "share_of_atoms": 0.714, "formation_energy_eV_per_atom": -0.454, "structure_is_from": "the Materials Project"}, {"formula": "AgInTe2", "space_group": "I-42d", "share_of_atoms": 0.286, "formation_energy_eV_per_atom": -0.325, "structure_is_from": "the Materials Project"}], "energy_above_that_mixture_meV_per_atom": -7}, "notes_on_the_results": {"notes": ["The states at the Fermi level are averaged over about 0.1 eV. Its bands overlap so little that this average may be what gives it most of them, so they and the Sommerfeld coefficient are only rough.", "Through its 4 Te, Ag shares corners with 12 Cr. Through its 4 Te, In shares corners with 12 Cr. Through its 6 Te, Cr shares edges with 6 Cr, and corners with 3 Ag and 3 In.", "The formation energy is relative to fcc Ag, fcc In, antiferromagnetic bcc Cr and trigonal Te.", "The relaxed crystal is itself among the listed phases, one built by analogy with a form of AgInCr₄Se₈.", "It has no gap, as the valence and conduction bands overlap, by at least 0.08 eV.", "With spin–orbit coupling it has no gap, as the valence and conduction bands, of both spins together, overlap by at least 0.10 eV. Without it there is none, as they overlap by at least 0.02 eV. The two overlaps come from different k-points, so a change in them needn't all be the coupling's.", "Its bands, in r²SCAN+rVV10, touch or overlap only slightly, and that functional can close a real gap."], "on_the_method": {"known_error": "On compounds with a large volume per atom in our tests, it missed measured formation enthalpies by 0.06 eV per atom and volumes by 1.7% on average. Its competing phases and elements may have used any of our builds. Put on one zero, their energies agreed within 0.13 meV per atom in nine of ten, but about one magnetic run in fifty ended in another state."}}, "run_times": {"relaxation_and_ground_state": ["The learned potential PET-OMat, first guess at the structure, which DFT may not use (14 atoms): 7 s on 4 vCPUs (Intel Xeon).", "r²SCAN+rVV10 single point, 3 runs (14 atoms, spin-polarised): from 17 s (3×3×3 k-mesh) to 25 s (5×5×5 k-mesh, light settings) on 4 vCPUs (AMD EPYC), summing to 66 s.", "r²SCAN+rVV10 single point, 6 runs (spin-polarised): from 15 s (14 atoms, 5×5×5 k-mesh, light settings) to 59 s (28 atoms, 108 k-points) on 16 vCPUs (AMD EPYC), summing to 3.0 min.", "r²SCAN+rVV10 relaxation (14 atoms, 5×5×5 k-mesh, spin-polarised, 5 steps): 23 s on 16 vCPUs (AMD EPYC).", "r²SCAN+rVV10 single point with band energies, 4 runs (14 atoms, 6×6×6 k-mesh, spin-polarised): from 12 s (bands at 11 k-points) to 45 s (bands at 83 k-points) on 16 vCPUs (AMD EPYC), summing to 1.7 min.", "r²SCAN+rVV10 single point with density of states (14 atoms, 4×4×4 k-mesh, 8×8×8 k-mesh for the density of states, spin-polarised): 19 s on 16 vCPUs (AMD EPYC).", "r²SCAN+rVV10+SOC single point with density of states (14 atoms, 4×4×4 k-mesh, 8×8×8 k-mesh for the density of states): 87 s on 16 vCPUs (AMD EPYC).", "r²SCAN+rVV10+SOC single point with band energies (14 atoms, 4×4×4 k-mesh, bands at 14 k-points): 32 s on 16 vCPUs (AMD EPYC).", "Together these used 2.0 vCPU-hours."]}}